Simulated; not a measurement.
{"formula": "C12H16Cl3N8Ru", "space_group": "C2/c", "property": "effective masses", "method": {"name": "r²SCAN+rVV10 without spin–orbit coupling or phonons, as the bare bands' conductivity masses, averaged over each edge's carriers at 300 K", "program": "The DFT code and BoltzTraP2 26.3.1"}, "notes": ["A carrier's mass is the harmonic mean over directions.", "The distance to the next band is the least at one k-point, among the states within 0.1 eV of the edge.", "The moments are held in their order, which a real crystal may have lost at 300 K. Another order, even of nearly the same energy, can halve or double a heavy mass.", "Values are capped at 50 mₑ. A heavier mass is only rough, and the interpolation's noise can make it far too light.", "Coordinates of k are in the reciprocal axes of the conventional cell.", "The remaining notes are on the crystal's structure and ground state.", "Without a U, the gap in r²SCAN+rVV10 of a compound with moments on an open d shell can be several times too narrow.", "r²SCAN+rVV10 can choose the wrong magnetic order, or give one to a crystal that really has none."], "caution": "Some of these results are doubtful; see the notes after them.", "structure": {"cell": {"a": 9.544, "b": 18.481, "c": 9.643, "beta": 89.65}, "sites": [["Ru", "4e", 0, 0.1339, 0.25], ["C", "8f", 0.0846, 0.1705, 0.5517], ["C", "8f", 0.0959, 0.3472, 0.931], ["C", "8f", 0.1792, 0.1509, 0.6505], ["C", "8f", 0.1953, 0.3289, 0.8352], ["C", "8f", 0.2102, 0.0925, 0.0257], ["C", "8f", 0.224, 0.0914, 0.4578], ["N", "8f", 0.1136, 0.1327, 0.4317], ["N", "8f", 0.1576, 0.3964, 0.0174], ["N", "8f", 0.184, 0.1331, 0.1365], ["N", "8f", 0.2336, 0.3984, 0.411], ["H", "8f", -0.011, 0.3304, 0.9461], ["H", "8f", -0.0019, 0.2078, 0.5565], ["H", "8f", 0.1088, 0.4232, 0.0975], ["H", "8f", 0.1371, 0.0562, 0.9766], ["H", "8f", 0.1551, 0.4264, 0.3627], ["H", "8f", 0.1922, 0.167, 0.7569], ["H", "8f", 0.1911, 0.292, 0.7489], ["H", "8f", 0.2248, 0.4441, 0.6155], ["Cl", "4e", 0, 0.0071, 0.25], ["Cl", "4e", 0, 0.2605, 0.25], ["Cl", "4e", 0, 0.4881, 0.25]], "relaxed_in": "r²SCAN+rVV10", "starting_structure": "a measured one from the Crystallography Open Database"}, "values": {"electron_mass_mₑ": "over 50", "electron_masses_by_direction_mₑ": {"at 10° from the normal to the ab plane": "over 50", "at 10° from a": "over 50", "along b": "over 50"}, "electron_density_of_states_mass_mₑ": 20, "effective_density_of_conduction_states_at_300_K_per_cm3": 2.2e+21, "conduction_bottom_at": "zone-boundary point k = (0.5, 0.5, 0)", "distance_to_the_next_conduction_band_of_its_spin_eV": 2.14, "hole_mass_mₑ": "over 50", "hole_masses_by_direction_mₑ": {"at 21° from c": "over 50", "along b": "over 50", "at 21° from the normal to the bc plane": "over 50"}, "hole_density_of_states_mass_mₑ": 13, "effective_density_of_valence_states_at_300_K_per_cm3": 1.2e+21, "valence_top_at": "zone-boundary point k = (0, 1, 0)", "distance_to_the_next_valence_band_of_its_spin_eV": 0.28}, "ground_state": {"method": "r²SCAN+rVV10", "program": "dft", "energy_above_hull_meV_per_atom": 185, "magnetic_order": "antiferromagnetic", "kind_of_order_is_decided_in_this_method": false}, "notes_on_the_results": {"notes": ["The conduction band comes within 0.02 eV of its bottom at the zone-boundary point k = (0, 1, 0) too.", "Electrons, whose edge lies at the zone-boundary point k = (0.5, 0.5, 0): 2200 mₑ at 10° from the normal to the ab plane, 15000 at 10° from a and 38000 along b, with a harmonic mean of 5600. Their band comes within 0.02 eV of that edge at the zone-boundary point k = (0, 1, 0), where the gap counts as direct. Their density-of-states mass, with all bands and valleys, is 19.7 mₑ. At the edge's own wavevector, the next band of its spin lies 2.19 eV higher. Among the states within 0.1 eV of the edge, that vertical distance falls to about 2.14 eV.", "Holes, whose edge lies at the zone-boundary point k = (0, 1, 0): 79 mₑ at 21° from c, 170 along b and 400 at 21° from the normal to the bc plane, with a harmonic mean of 140. Their density-of-states mass, with all bands and valleys, is 13.4 mₑ. At the edge's own wavevector, the next band of its spin lies 0.36 eV lower. Among the states within 0.1 eV of the edge, that vertical distance falls to about 0.28 eV.", "The gap of these bands, 0.65 eV, is well under HSE06's, 2.06, so their edges may be other states than the real ones, or have other shapes.", "The remaining notes are on the crystal's structure and ground state.", "The magnetic order is undecided, since the lowest states are too close to rank with confidence.", "The gap depends on the order: in r²SCAN+rVV10 and on the same k-points, another state, with a net moment of 1.0 μB per formula unit, has a gap that is 0.11 eV narrower.", "The ground state leaves out spin–orbit coupling, which is strong on Ru, and can change or remove the moments, and with them the order and any gap."], "on_the_method": {"known_error": "We have no test on magnets or on crystals of molecules or on bands as narrow as its electrons' and holes', whose masses depend strongly on the functional, and whose real carriers often hop as small polarons."}}, "run_times": {"this_property": ["r²SCAN+rVV10 single point with band energies, 5 runs (80 atoms, 48 k-points, spin-polarised): from 2.0 min (bands at 1 k-point) to 13 min (bands at 320 k-points) on 16 vCPUs (Intel Xeon), summing to 32 min.", "BoltzTraP2, band interpolation and Boltzmann transport (80 atoms, 8 bands, 24 irreducible k-points): 4 s on 4 vCPUs (Intel Xeon).", "Together these used 8.6 vCPU-hours."]}}